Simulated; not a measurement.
{"formula": "Rb2Ag2PuSe4", "space_group": "C2/m", "property": "electric field gradients and quadrupole couplings", "method": {"name": "r²SCAN+rVV10", "program": "dft", "known_error": "In our tests on 74 crystals, none a known magnet or with a U, 83 quadrupole couplings lay typically 10% from the measured ones, but small ones can be far off, and in four salts with nearly degenerate d orbitals Fe's Mössbauer splittings were mostly 1.6 to 3 times too large."}, "notes": ["The gradients are for atoms at rest. Vzz is the tensor's principal value of largest size. A coupling is the size of eQVzz/h, for the isotope's tabulated quadrupole moment Q (Stone, IAEA, INDC(NDS)-0833, 2021). A site's number counts its element's sites in the structure's order.", "Spin–orbit coupling is left out, which can move the gradients at and beside Pu. In our tests it moved some heavy elements' by next to nothing, and Bi's in Bi₂Se₃ by over half.", "The gradients are those of the magnetic state, whose order, uneven filling of the orbitals or slight distortion can give a site a gradient or an asymmetry that the structure's symmetry forbids. Where it makes a site's atoms differ, the largest is given. An NQR line leaves out the hyperfine field of that order, which would split it.", "The remaining notes are on the crystal's structure and ground state.", "A partly filled 5f shell has several states in r²SCAN, and a calculation can end in one that is up to 0.1 eV per atom above the lowest, with another gap and another ranking of the magnetic orders.", "r²SCAN puts the filled 5f levels of plutonium too high and the empty ones too low, so the real gap may be much wider than r²SCAN's.", "r²SCAN+rVV10 can choose the wrong magnetic order, or give one to a crystal that really has none."], "caution": "Some of these results are doubtful; see the notes after them.", "structure": {"cell": {"a": 15.429, "b": 4.254, "c": 8.068, "beta": 109.7}, "sites": [["Rb", "4i", 0.1341, 0, 0.5703], ["Ag", "4i", 0.3182, 0, 0.0178], ["Pu", "2a", 0, 0, 0], ["Se", "4i", 0.1922, 0, 0.1922], ["Se", "4i", 0.4891, 0, 0.2332]], "relaxed_in": "r²SCAN+rVV10", "starting_structure": "a calculated one from the Alexandria database"}, "values": {"sites": {"Rb": {"Vzz_1e21_V_per_m2": -2.24, "asymmetry": 0.04, "Vzz_axis": "at 33° to its shortest bond (to Se)", "isotope": "87Rb", "quadrupole_coupling_size_MHz": 7.24, "highest_NQR_line_MHz": 3.62}, "Ag": {"Vzz_1e21_V_per_m2": 0.86, "asymmetry": 0.83}, "Pu": {"Vzz_1e21_V_per_m2": null}, "Se1": {"Vzz_1e21_V_per_m2": -9.29, "asymmetry": 0.65}, "Se2": {"Vzz_1e21_V_per_m2": 6.68, "asymmetry": 0.16}}}, "ground_state": {"method": "r²SCAN+rVV10", "program": "dft", "energy_above_hull_meV_per_atom": 0, "magnetic_order": "antiferromagnetic"}, "notes_on_the_results": {"notes": ["In 10²¹ V/m², Vzz comes out as +15.4 (asymmetry 0.48) at Pu. That isn't given as a value, since the f shell may be partly filled, and this calculation can't be relied on for which of its orbitals are filled.", "Where the asymmetry is near 1, Vzz's sign and axis say little.", "The remaining notes are on the crystal's structure and ground state.", "The ground state's moments on plutonium are the spins alone, without the orbital moments that spin–orbit coupling brings. The real moments on plutonium, and their order, may be quite different, or they may vanish.", "The ground state's band edges weren't searched for again with spin–orbit coupling, so its gap with that may be too wide."]}, "run_times": {"this_property": ["r²SCAN+rVV10 single point with electric field gradients (18 atoms, 80 k-points, spin-polarised): 64 s on 16 vCPUs (AMD EPYC)."]}}